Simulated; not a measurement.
{"formula": "Ba2LaMoO6", "space_group": "C2/m", "property": "infrared spectrum", "method": {"name": "r²SCAN+U (U = 2.7 eV on Mo), from the harmonic vibrations at Γ and the Born charges, with those charges from Berry phases, and with the electronic permittivity in HSE06", "program": "dft", "known_error": "In our tests of r²SCAN on 200 measured infrared and Raman lines of 41 crystals, half of the frequencies were within 1.6% and nine in ten within 7%, soft ones worst, but no intensity was compared with a measurement; none of those tests was on a magnet."}, "notes": ["In our tests HSE06's electronic permittivity was 5% below the measured one in MnO, and 7 to 25% below PBEsol+U's in four oxides.", "By symmetry, the optical modes are 7Ag + 5Bg, seen in Raman spectra alone; and 6Au + 9Bu, seen in infrared spectra alone.", "Only a few kinds of bond are examined in naming a mode's motion, so it may also stretch others.", "The magnetic order has less symmetry than the atoms, and the modes are averaged over its domains, so any splitting that it causes is left out.", "The lines are at their harmonic, transverse frequencies. Stability away from Γ wasn't calculated. Intensities are areas, averaged over directions and for a mole of the formula as it's written. A relative one has the largest as 100, and is null where symmetry forbids the line. Brackets give the direction of the field that is absorbed. Only the main shares of the kinetic energy are given.", "The remaining notes are on the crystal's structure and ground state.", "The gap in r²SCAN+U may be too narrow, but a U on Mo or W can also open a gap in a crystal that is really a metal.", "r²SCAN+U can choose the wrong magnetic order, or give one to a crystal that really has none.", "A U can give moments to a compound with one d electron that really has none, as it does the metal SrVO₃, and VO₂, whose ions really pair."], "structure": {"cell": {"a": 10.435, "b": 6.107, "c": 6.168, "beta": 125.54}, "sites": [["Ba", "4i", 0.2471, 0, 0.7376], ["La", "2a", 0, 0, 0], ["Mo", "2d", 0, 0.5, 0.5], ["O", "4i", 0.2807, 0, 0.2126], ["O", "8j", 0.0385, 0.2666, 0.3105]], "relaxed_in": "r²SCAN+U (U = 2.7 eV on Mo)", "starting_structure": "a calculated one, made by putting other elements into a structure from the Materials Project or the Crystallography Open Database and relaxing it with the learned potential PET-OMat"}, "values": {"infrared_active_lines": 15, "strongest_line_cm-1": 491, "its_intensity_km_per_mol": 2466, "total_intensity_km_per_mol": 13421, "highest_polar_longitudinal_frequency_cm-1": 718, "lines": [{"frequency_cm-1": 67, "symmetry": "Bg", "relative_intensity": null, "raman_active": true, "kinetic_energy": "O 87%", "motion": "turns MoO₆ groups"}, {"frequency_cm-1": 84, "symmetry": "Au (∥ b)", "relative_intensity": 38, "raman_active": false, "kinetic_energy": "O 61%, Ba 33%"}, {"frequency_cm-1": 90, "symmetry": "Bg", "relative_intensity": null, "raman_active": true, "kinetic_energy": "O 66%, Ba 34%", "motion": "turns MoO₆ groups"}, {"frequency_cm-1": 98, "symmetry": "Ag", "relative_intensity": null, "raman_active": true, "kinetic_energy": "Ba 99%"}, {"frequency_cm-1": 104, "symmetry": "Bu (⊥ b)", "relative_intensity": 19, "raman_active": false, "kinetic_energy": "Ba 52%, O 25%"}, {"frequency_cm-1": 104, "symmetry": "Bg", "relative_intensity": null, "raman_active": true, "kinetic_energy": "Ba 53%, O 47%"}, {"frequency_cm-1": 108, "symmetry": "Ag", "relative_intensity": null, "raman_active": true, "kinetic_energy": "Ba 98%"}, {"frequency_cm-1": 127, "symmetry": "Bu (⊥ b)", "relative_intensity": 5, "raman_active": false, "kinetic_energy": "Ba 54%, La 23%"}, {"frequency_cm-1": 135, "symmetry": "Au (∥ b)", "relative_intensity": 13, "raman_active": false, "kinetic_energy": "La 44%, O 32%, Ba 21%"}, {"frequency_cm-1": 141, "symmetry": "Bu (⊥ b)", "relative_intensity": 48, "raman_active": false, "kinetic_energy": "La 57%, O 37%"}, {"frequency_cm-1": 176, "symmetry": "Bu (⊥ b)", "relative_intensity": 56, "raman_active": false, "kinetic_energy": "O 49%, La 41%"}, {"frequency_cm-1": 192, "symmetry": "Ag", "relative_intensity": null, "raman_active": true, "kinetic_energy": "O 98%", "motion": "turns MoO₆ groups"}, {"frequency_cm-1": 194, "symmetry": "Au (∥ b)", "relative_intensity": 0, "raman_active": false, "kinetic_energy": "O 88%", "motion": "bends MoO₆ groups"}, {"frequency_cm-1": 209, "symmetry": "Au (∥ b)", "relative_intensity": 7, "raman_active": false, "kinetic_energy": "O 61%, La 26%"}, {"frequency_cm-1": 248, "symmetry": "Bu (⊥ b)", "relative_intensity": 15, "raman_active": false, "kinetic_energy": "O 74%, Mo 16%", "motion": "bends MoO₆ groups"}, {"frequency_cm-1": 308, "symmetry": "Bu (⊥ b)", "relative_intensity": 29, "raman_active": false, "kinetic_energy": "Mo 57%, O 34%", "motion": "bends MoO₆ groups"}, {"frequency_cm-1": 316, "symmetry": "Au (∥ b)", "relative_intensity": 36, "raman_active": false, "kinetic_energy": "Mo 53%, O 44%", "motion": "bends MoO₆ groups"}, {"frequency_cm-1": 316, "symmetry": "Bg", "relative_intensity": null, "raman_active": true, "kinetic_energy": "O 99%", "motion": "bends MoO₆ groups"}, {"frequency_cm-1": 319, "symmetry": "Ag", "relative_intensity": null, "raman_active": true, "kinetic_energy": "O 99%", "motion": "bends MoO₆ groups"}, {"frequency_cm-1": 323, "symmetry": "Bu (⊥ b)", "relative_intensity": 45, "raman_active": false, "kinetic_energy": "O 50%, Mo 47%", "motion": "bends MoO₆ groups"}, {"frequency_cm-1": 356, "symmetry": "Ag", "relative_intensity": null, "raman_active": true, "kinetic_energy": "O 100%", "motion": "bends MoO₆ groups"}, {"frequency_cm-1": 440, "symmetry": "Au (∥ b)", "relative_intensity": 77, "raman_active": false, "kinetic_energy": "O 97%", "motion": "stretches Mo–O antisymmetrically"}, {"frequency_cm-1": 453, "symmetry": "Bu (⊥ b)", "relative_intensity": 59, "raman_active": false, "kinetic_energy": "O 98%", "motion": "stretches Mo–O antisymmetrically"}, {"frequency_cm-1": 491, "symmetry": "Bu (⊥ b)", "relative_intensity": 100, "raman_active": false, "kinetic_energy": "O 92%", "motion": "stretches Mo–O antisymmetrically"}, {"frequency_cm-1": 503, "symmetry": "Ag", "relative_intensity": null, "raman_active": true, "kinetic_energy": "O 100%", "motion": "stretches Mo–O antisymmetrically"}, {"frequency_cm-1": 515, "symmetry": "Bg", "relative_intensity": null, "raman_active": true, "kinetic_energy": "O 100%", "motion": "stretches Mo–O antisymmetrically"}, {"frequency_cm-1": 761, "symmetry": "Ag", "relative_intensity": null, "raman_active": true, "kinetic_energy": "O 100%", "motion": "stretches Mo–O symmetrically"}]}, "ground_state": {"method": "r²SCAN+U", "program": "dft", "energy_above_hull_meV_per_atom": 16, "magnetic_order": "antiferromagnetic"}, "notes_on_the_results": {"notes": ["The Born charges, as means over directions and each element's atoms, are 2.71 for Ba, 5.00 for La, 6.70 for Mo and −2.85 for O. A line's dipole needn't follow from the mean Born charges, since their principal values run from −5.14 to −1.70 for O."]}, "run_times": {"this_property": ["r²SCAN+U finite-difference Γ-point phonons with their ground state, 2 runs (20 atoms, spin-polarised): 17 min (72 k-points) and 56 min (256 k-points) on 16 vCPUs (Intel Xeon).", "r²SCAN+U single point with Berry-phase polarisation, 31 runs (20 atoms, 180 k-points, spin-polarised): 41 s to 4.2 min each on 16 vCPUs (Intel Xeon), summing to 70 min.", "HSE06 single point (20 atoms, 24 k-points, spin-polarised): 7.9 min on 16 vCPUs (Intel Xeon).", "HSE06 DFPT permittivity and Born charges with their ground state (20 atoms, 24 k-points, further k-points of its own for the field's response, spin-polarised): 13 min on 32 vCPUs (Intel Xeon).", "Together these used 47 vCPU-hours."]}}